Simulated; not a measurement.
{"formula": "Ca2MgPd2", "space_group": "Immm", "property": "electron–phonon coupling and superconductivity", "method": {"name": "Harmonic phonons and their coupling to the electrons by linear response in r²SCAN, without spin–orbit coupling, and then the isotropic Eliashberg equations, with an assumed μ* of 0.13, the conventional value (arXiv:cond-mat/9604124), which we take at the phonons' root mean square energy", "program": "dft", "known_error": "In our tests on 39 superconductors it gave 0.3 to 5.5 times the measured transition temperature, and typically 1.3 times, on 20 its λ was typically 1.5 times the value inferred from experiment, and a few metals that hardly superconduct, or don't, got transitions of up to 12 K."}, "notes": ["The mesh of phonons stands for a supercell 12 Å wide. The electrons' smearing of 0.4 eV, with which the phonons were calculated, can hide a weak charge-density wave. For the sums over the Fermi surface, the phonons and their coupling were interpolated onto a much denser mesh.", "A transition temperature of zero means that none was found down to 0.1 K."], "caution": "Some of these results are doubtful; see the notes after them.", "values": {"electron_phonon_coupling_lambda": 0.17, "lambda_by_the_element_that_moves": {"Ca": 0.06, "Mg": 0.03, "Pd": 0.08}, "three_lowest_branches_share_of_lambda_percent": 33, "most_strongly_coupled_share_of_the_zone_that_gives_half_of_lambda_percent": 43, "superconducting_temperature_K": 0.0, "superconducting_temperature_at_other_mu_star_K": {"0.10": 0, "0.16": 0}, "superconducting_temperature_anisotropic_K": 0.0, "sommerfeld_coefficient_with_phonon_enhancement_mJ_per_K2_per_mol_of_formula_units": 5.7, "states_of_both_spins_at_fermi_level_per_eV_per_atom": 0.41, "plasma_energy_eV": 5.1, "root_mean_square_fermi_speed_1e6_m_per_s": 0.74, "coupling_weighted_logarithmic_mean_phonon_energy_meV": 14, "coupling_weighted_root_mean_square_phonon_energy_meV": 18, "lambda_times_mean_square_phonon_energy_meV2": 54, "phonon_energy_below_which_half_of_lambda_lies_meV": 14, "highest_phonon_energy_meV": 36}, "structure": {"cell": {"a": 4.31, "b": 5.911, "c": 8.889}, "sites": [["Ca", "4i", 0, 0, 0.3003], ["Mg", "2b", 0, 0.5, 0.5], ["Pd", "4g", 0, 0.2654, 0]], "relaxed_in": "r²SCAN", "starting_structure": "a calculated one from the Materials Project"}, "ground_state": {"method": "r²SCAN", "program": "dft", "energy_above_hull_meV_per_atom": 0, "magnetic_order": "none"}, "notes_on_the_results": {"notes": ["With an eighth of the points on the mesh for the Fermi surface, λ comes out 2% lower. The full mesh's density of states is within 3% of the converged one. The phonons' own mesh wasn't refined. At q = (0, 0.5, 0.5) and q = (0.5, 0, 0.5) in the reciprocal axes of the cell that is given, where a distortion would double the primitive cell, the phonons are merely interpolated, so an instability there could be missed."]}, "run_times": {"this_property": ["r²SCAN single point, 2 runs (5 atoms): 8 s (96 k-points) and 14 s (864 k-points) on 4 vCPUs (AMD EPYC).", "r²SCAN relaxation (5 atoms, 432 k-points, 2 steps): 7 s on 4 vCPUs (AMD EPYC).", "r²SCAN DFPT electron–phonon coupling with its ground state, Boltzmann resistivity and Eliashberg equations (5 atoms, 432 k-points, 16-point q-mesh, 8,192-point fine k- and q-mesh): 75 min on 60 vCPUs (Intel Xeon).", "Together these used 75 vCPU-hours."]}}